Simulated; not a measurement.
{"formula": "PuSeI", "space_group": "Pmmn", "property": "electric field gradients and quadrupole couplings", "method": {"name": "r²SCAN+rVV10", "program": "dft", "known_error": "In our tests on 74 crystals, none a known magnet or with a U, 83 quadrupole couplings lay typically 10% from the measured ones, but small ones can be far off, and in four salts with nearly degenerate d orbitals Fe's Mössbauer splittings were mostly 1.6 to 3 times too large."}, "notes": ["The gradients are for atoms at rest. Vzz is the tensor's principal value of largest size. A coupling is the size of eQVzz/h, for the isotope's tabulated quadrupole moment Q (Stone, IAEA, INDC(NDS)-0833, 2021).", "Spin–orbit coupling is left out, which can move the gradients at and beside Pu and I. In our tests it moved some heavy elements' by next to nothing, and Bi's in Bi₂Se₃ by over half.", "The remaining notes are on the crystal's structure and ground state.", "A partly filled 5f shell has several states in r²SCAN, and a calculation can end in one that is up to 0.1 eV per atom above the lowest, with another gap and another ranking of the magnetic orders.", "r²SCAN puts the filled 5f levels of plutonium too high and the empty ones too low, so the real gap may be much wider than r²SCAN's.", "With spin–orbit coupling a gap in r²SCAN+rVV10 is usually too narrow, so it needn't be nearer the real one than the gap without.", "r²SCAN+rVV10 can choose the wrong magnetic order, or give one to a crystal that really has none."], "caution": "Some of these results are doubtful; see the notes after them.", "values": {"sites": {"Pu": {"Vzz_1e21_V_per_m2": null}, "Se": {"Vzz_1e21_V_per_m2": 2.1, "asymmetry": 0.99}, "I": {"Vzz_1e21_V_per_m2": -12.0, "asymmetry": 0.07, "Vzz_axis": "along b", "isotope": "127I", "quadrupole_coupling_size_MHz": 199, "highest_NQR_line_MHz": 59.7}}}, "structure": {"origin_choice": 2, "cell": {"a": 4.438, "b": 5.724, "c": 8.76}, "sites": [["Pu", "2a", 0.25, 0.25, 0.1337], ["Se", "2b", 0.25, 0.75, 0.085], ["I", "2b", 0.25, 0.75, 0.6187]], "relaxed_in": "r²SCAN+rVV10", "starting_structure": "a calculated one, made by putting other elements into a structure from the Materials Project or the Crystallography Open Database and relaxing it with the learned potential PET-OMat"}, "ground_state": {"method": "r²SCAN+rVV10", "program": "dft", "energy_above_hull_meV_per_atom": 41, "magnetic_order": "antiferromagnetic"}, "notes_on_the_results": {"notes": ["In 10²¹ V/m², Vzz comes out as +11.7 (asymmetry 0.58) at Pu. That isn't given as a value, since the f shell may be partly filled, and this calculation can't be relied on for which of its orbitals are filled.", "By Löwdin's projections, I's p orbital along the axis of Vzz holds 1.79 electrons, and the two across it 1.70 each on average. These counts move charge from anions to cations, so they compare only between sites with like neighbours, and to about 0.03 electron. In our tests an imbalance of under 0.2 electron followed the gradient poorly.", "The gradients are those of the magnetic state, whose order, uneven filling of the orbitals or slight distortion can give a site a gradient or an asymmetry that the structure's symmetry forbids. Where it makes a site's atoms differ, the largest is given. Vzz runs from −12.0 to −8.4 at I, from −9.9 to +11.7 at Pu and from +0.86 to +2.10 at Se. An NQR line leaves out the hyperfine field of that order, which would split it.", "Where the asymmetry is near 1, Vzz's sign and axis say little.", "The remaining notes are on the crystal's structure and ground state.", "The ground state's moments on plutonium are the spins alone, without the orbital moments that spin–orbit coupling brings. The real moments on plutonium, and their order, may be quite different, or they may vanish.", "In its magnetic order, a distortion shifts atoms by up to 0.01 Å, which is averaged out in the structure that is given.", "The ground state's band edges weren't searched for again with spin–orbit coupling, so its gap with that may be too wide."]}, "run_times": {"this_property": ["r²SCAN+rVV10 single point with electric field gradients (24 atoms, 64 k-points, spin-polarised): 19 min on 32 vCPUs (Intel Xeon).", "r²SCAN+rVV10 single point, with its SCF unconverged (24 atoms, 64 k-points, spin-polarised): 5.3 min on 16 vCPUs (AMD EPYC).", "r²SCAN+rVV10 single point (24 atoms, 64 k-points, spin-polarised): 36 min on 16 vCPUs (Intel Xeon).", "Together these used 21 vCPU-hours."]}}